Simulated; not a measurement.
{"material": "amorphous SiO₂/largely crystalline HfO₂ with an oxide layer of 75% Sr and 25% Nd", "family": "dipole layers between amorphous silica and largely crystalline hafnia", "design": {"dopant": "Nd", "codopant": "Sr", "share": 75}, "added_cations_1e14_per_cm2": {"Nd": 1.81, "Sr": 5.44}, "method": "Learned potentials made this structure. NEP89 quenched the two films, and PET-MAD relaxed them, and then, with every mass set to 25 u, melted the middle of the stack at 5000 K, held it at 3200 K for 4.5 ps, cooled it to 1400 K in 9 ps and then to 100 K, and relaxed it. r²SCAN in our DFT code at 500 eV (PAW, Γ point, dipole correction) then relaxed it for up to 12 steps, towards 0.12 eV/Å. Atoms tagged 0 stayed where the potentials put them, and those tagged 2 moved as one body. The undoped stacks' and crystalline oxides' values were calculated beforehand in our DFT code, with the same PAW files. A threshold shift is the vacuum step of a blank, which is the same stack with a layer of HfO₂, less this stack's. The learned potential is poor for open 4f shells, so it melted La in place of Nd, and only the DFT relaxation tells the two apart. There Nd is trivalent, with its 4f electrons held in the core, so their levels are left out of the gap.", "check_against_measurements": "This method missed its check: for six elements, differences between mean shifts were 0.32 V off, where 0.25 was allowed and predicting no change gives 0.44. That supports a large change's direction, and not its size. The other quantities are unchecked. No measured shift was compared for Nd. Measured with Sr alone, in other stacks: the most negative of five caps of unknown dose (Kirsch et al., Applied Physics Letters, 2008), whose shifts were 0.25 to 0.6 V in size (Sivasubramani et al., VLSI Symposium 2007).", "limits": "There is no silicon channel, gate metal or fixed charge, and the layer was put at the interface by hand. The potentials have no explicit long-range electrostatics. PET-MAD's energies favour large dipoles more than r²SCAN's do, so it probably exaggerates differences between layers. The slab's free faces can set its gap. The melt's height is fixed by an assumed volume for each oxide, which the added thickness mostly repeats.", "note": "This is one small glass. Its step scatters from glass to glass by 0.6 to 1.2 V, depending on the layer, so only the mean of many is a prediction. A state's shares are as our DFT code divides it among the atoms, and another division would give other shares.", "caution": "Some of these results are doubtful; see the notes after them.", "zero_of_the_shifts": "The blank only adds HfO₂ to HfO₂, which should shift nothing, yet its vacuum step lies 0.26 ± 0.05 V from that of the stack with no layer, for an unknown cause. So the zero of these shifts is unsure by about that much, and those from the blank were mostly more negative than the measured ones.", "threshold_shift_of_all_cells_V": {"mean": -0.955, "standard_error": 0.083, "cells": 128, "mean_from_the_stack_with_no_layer": -0.69}, "r2SCAN": {"vacuum_step_hafnia_less_silica_eV": -1.749, "slab_gap_eV": 3.906, "highest_filled_state_shares": {"O": 0.93, "Si": 0.01, "Hf": 0.0, "Sr": 0.05, "Nd": 0.01}, "lowest_empty_state_shares": {"O": 0.43, "Si": 0.01, "Hf": 0.42, "Sr": 0.06, "Nd": 0.08}, "threshold_shift_V": 0.19, "largest_force_left_eV_per_angstrom": 0.1, "dopants": {"Nd": {"effective_coordination_number": 4.79, "oxygen_bond_angstrom": 2.358, "share_of_its_oxygens_on_Si": 0.5, "share_of_its_oxygens_on_Hf": 0.4}, "Sr": {"effective_coordination_number": 4.68, "oxygen_bond_angstrom": 2.488, "share_of_its_oxygens_on_Si": 0.5, "share_of_its_oxygens_on_Hf": 0.45}}, "Si_O_Si_bridges": 44, "oxygens_on_one_Si": 8, "O_O_bonds": 0}, "structure_from_the_learned_potentials": {"cell_angstrom": [10.5, 10.5, 29.0], "elements": "O O Si O O O O Si Si O O Si O O O Si O O Si Si Si O O Si O O O Si O O Si Si O O O O O Si Si O O O Si Si O O Si O O Si O O O O O O O O O Si O Si Si O O O O Si Si O O Si O Hf O Hf O Hf Hf O O Hf Hf O O O O Hf O O O O O O O Hf O Hf O Hf O Hf O O Hf O O Hf O O O Hf O Hf O O O O O Hf O O O Hf O O O O Hf Hf O Hf Hf Hf O O O Hf O O O O O Hf O Sr O O Sr O O Sr Nd O Sr O O O Sr Sr Nd", "tags": "01110100010100111001001000001100110001001010111011101010000110101111011111221112112122221122211211111212211122222222111112111212122112122221122211111111111111111", "positions_angstrom": [[2.293, 9.936, 7.041], [7.68, 0.572, 9.946], [3.841, 6.586, 11.223], [0.614, 4.255, 11.688], [10.026, 10.475, 7.246], [6.438, 6.933, 14.205], [7.614, 9.796, 5.938], [3.198, 8.731, 6.447], [0.568, 2.601, 8.514], [6.255, 1.196, 12.759], [9.346, 1.275, 5.15], [4.962, 9.312, 11.711], [1.461, 1.271, 8.522], [9.196, 4.045, 5.281], [5.536, 0.382, 15.2], [5.229, 5.434, 9.087], [4.074, 3.061, 11.406], [6.15, 9.936, 8.093], [1.002, 10.329, 7.941], [7.303, 2.414, 12.871], [3.392, 6.002, 7.323], [3.493, 7.612, 7.6], [6.374, 3.772, 12.688], [0.441, 7.893, 5.647], [5.853, 1.203, 6.132], [0.282, 7.858, 7.288], [1.754, 5.787, 7.39], [6.083, 5.442, 6.589], [4.602, 5.538, 12.243], [3.896, 2.039, 13.975], [0.398, 6.431, 8.099], [9.341, 2.633, 6.07], [4.746, 6.726, 9.905], [2.479, 5.868, 10.82], [2.081, 8.043, 5.375], [0.166, 2.857, 6.972], [4.703, 9.292, 5.965], [1.157, 5.005, 10.416], [6.062, 10.117, 6.477], [10.09, 9.16, 5.066], [8.591, 8.591, 13.753], [6.029, 2.026, 8.592], [9.741, 7.609, 12.954], [9.2, 10.286, 5.841], [0.778, 9.443, 9.334], [1.368, 3.792, 9.287], [0.627, 9.718, 10.958], [9.614, 5.577, 7.503], [9.969, 0.387, 11.159], [5.009, 0.902, 13.788], [9.712, 2.313, 9.392], [6.267, 6.156, 8.032], [5.185, 10.329, 10.44], [4.55, 5.86, 6.122], [1.946, 10.343, 11.565], [10.116, 6.56, 5.135], [7.469, 5.895, 5.816], [5.995, 3.833, 6.593], [8.076, 2.392, 7.05], [6.202, 0.504, 9.311], [3.828, 8.11, 11.734], [9.087, 5.544, 5.926], [8.937, 1.423, 10.493], [3.85, 4.76, 8.293], [6.383, 8.595, 12.104], [0.085, 8.41, 11.821], [5.922, 4.442, 10.139], [7.312, 7.673, 13.09], [6.465, 2.39, 7.075], [8.382, 2.433, 11.652], [0.316, 6.216, 9.674], [5.213, 4.118, 11.578], [6.402, 5.053, 20.151], [8.185, 0.995, 19.735], [4.659, 0.6, 21.925], [8.151, 1.862, 23.504], [2.875, 7.897, 16.652], [1.116, 5.904, 19.907], [2.94, 3.502, 18.288], [6.397, 3.013, 23.933], [8.262, 4.819, 18.286], [6.422, 8.962, 18.379], [9.898, 4.448, 22.402], [10.049, 4.264, 16.222], [4.659, 5.85, 21.92], [9.904, 0.572, 23.878], [1.148, 0.606, 21.92], [4.653, 7.11, 23.501], [4.672, 2.332, 18.066], [10.095, 7.218, 19.891], [9.907, 8.263, 23.931], [8.155, 8.578, 22.118], [4.656, 8.577, 22.112], [6.45, 2.089, 19.882], [9.889, 9.986, 20.275], [4.652, 1.862, 23.504], [9.934, 2.0, 19.778], [4.491, 6.007, 19.835], [2.64, 7.176, 19.62], [6.394, 3.597, 18.206], [6.43, 10.035, 20.209], [1.149, 1.863, 23.503], [2.833, 3.96, 16.306], [1.148, 3.33, 22.111], [1.151, 7.113, 23.498], [2.944, 9.977, 20.241], [2.873, 4.676, 20.264], [9.89, 3.462, 18.042], [6.408, 0.572, 23.876], [4.651, 3.324, 22.109], [2.901, 5.82, 23.863], [9.904, 9.7, 22.404], [8.147, 5.856, 21.921], [2.9, 4.443, 22.399], [8.149, 3.329, 22.113], [1.143, 5.853, 21.918], [1.167, 2.192, 17.933], [4.564, 4.837, 18.3], [7.844, 7.577, 18.819], [9.793, 8.712, 18.559], [6.708, 8.653, 16.497], [2.902, 8.26, 23.929], [2.869, 1.988, 19.839], [4.667, 0.975, 19.722], [9.916, 4.656, 20.268], [6.402, 5.82, 23.877], [1.16, 4.861, 18.239], [6.402, 8.262, 23.934], [3.062, 8.76, 18.437], [6.407, 9.696, 22.407], [8.159, 0.605, 21.922], [1.15, 0.836, 19.707], [8.32, 5.962, 19.873], [6.4, 4.447, 22.404], [0.93, 2.316, 13.804], [9.899, 3.014, 23.931], [2.902, 0.571, 23.871], [8.153, 7.11, 23.505], [2.9, 3.012, 23.929], [4.978, 7.646, 18.848], [1.148, 9.742, 18.307], [1.154, 8.58, 22.107], [9.898, 5.822, 23.873], [2.905, 9.696, 22.404], [8.037, 2.432, 14.267], [9.833, 4.025, 13.665], [4.376, 10.084, 13.031], [8.295, 10.119, 18.178], [4.823, 4.226, 14.816], [4.609, 10.109, 18.158], [10.12, 7.492, 17.027], [2.073, 1.74, 15.632], [1.188, 6.077, 16.1], [6.459, 4.274, 16.41], [7.821, 0.499, 15.77], [8.143, 2.272, 17.883], [0.073, 6.675, 13.974], [8.448, 6.729, 12.313], [7.905, 6.386, 16.247], [4.777, 8.555, 15.16], [2.057, 2.096, 11.951]]}, "structure_after_r2SCAN": {"cell_angstrom": [10.5, 10.5, 29.0], "elements": "O O Si O O O O Si Si O O Si O O O Si O O Si Si Si O O Si O O O Si O O Si Si O O O O O Si Si O O O Si Si O O Si O O Si O O O O O O O O O Si O Si Si O O O O Si Si O O Si O Hf O Hf O Hf Hf O O Hf Hf O O O O Hf O O O O O O O Hf O Hf O Hf O Hf O O Hf O O Hf O O O Hf O Hf O O O O O Hf O O O Hf O O O O Hf Hf O Hf Hf Hf O O O Hf O O O O O Hf O Sr O O Sr O O Sr Nd O Sr O O O Sr Sr Nd", "tags": "01110100010100111001001000001100110001001010111011101010000110101111011111221112112122221122211211111212211122222222111112111212122112122221122211111111111111111", "positions_angstrom": [[2.293, 9.936, 7.041], [7.703, 0.578, 9.939], [3.831, 6.754, 11.197], [0.745, 4.311, 11.807], [10.026, 10.475, 7.246], [6.613, 7.296, 14.234], [7.614, 9.796, 5.938], [3.198, 8.731, 6.447], [0.568, 2.601, 8.514], [6.391, 1.486, 12.692], [9.346, 1.275, 5.15], [5.006, 9.449, 11.718], [1.461, 1.271, 8.522], [9.196, 4.045, 5.281], [5.974, 0.706, 15.125], [5.206, 5.478, 9.087], [3.969, 3.31, 11.515], [6.15, 9.936, 8.093], [1.002, 10.329, 7.941], [7.406, 2.746, 12.752], [3.392, 6.002, 7.323], [3.493, 7.612, 7.6], [6.401, 4.043, 12.658], [0.441, 7.893, 5.647], [5.853, 1.203, 6.132], [0.282, 7.858, 7.288], [1.754, 5.787, 7.39], [6.083, 5.442, 6.589], [4.64, 5.78, 12.255], [4.022, 2.159, 14.015], [0.398, 6.431, 8.099], [9.341, 2.633, 6.07], [4.708, 6.8, 9.856], [2.471, 5.993, 10.847], [2.081, 8.043, 5.375], [0.166, 2.857, 6.972], [4.703, 9.292, 5.965], [1.198, 5.023, 10.456], [6.062, 10.117, 6.477], [10.09, 9.16, 5.066], [8.642, 8.991, 13.61], [6.029, 2.026, 8.592], [9.85, 7.962, 12.944], [9.2, 10.286, 5.841], [0.805, 9.504, 9.362], [1.34, 3.794, 9.336], [0.71, 9.96, 10.938], [9.614, 5.577, 7.503], [9.983, 0.546, 11.188], [5.219, 1.12, 13.783], [9.676, 2.329, 9.299], [6.267, 6.156, 8.032], [5.181, 10.456, 10.446], [4.55, 5.86, 6.122], [2.006, 10.648, 11.529], [10.116, 6.56, 5.135], [7.469, 5.895, 5.816], [5.995, 3.833, 6.593], [8.076, 2.392, 7.05], [6.222, 0.527, 9.3], [3.839, 8.291, 11.694], [9.087, 5.544, 5.926], [8.921, 1.51, 10.446], [3.85, 4.76, 8.293], [6.453, 8.694, 11.947], [0.245, 8.643, 11.815], [5.879, 4.514, 10.167], [7.411, 7.94, 13.008], [6.465, 2.39, 7.075], [8.372, 2.639, 11.471], [0.322, 6.199, 9.68], [5.159, 4.314, 11.619], [7.053, 6.298, 20.124], [8.802, 2.205, 19.69], [5.311, 1.882, 21.884], [8.803, 3.144, 23.463], [3.276, 8.895, 16.831], [1.826, 7.163, 19.861], [3.598, 4.705, 18.213], [7.049, 4.295, 23.892], [8.874, 6.157, 18.252], [7.054, 10.188, 18.282], [10.549, 5.729, 22.36], [10.617, 5.356, 16.323], [5.31, 7.132, 21.878], [10.556, 1.853, 23.837], [1.799, 1.887, 21.879], [5.305, 8.391, 23.46], [5.337, 3.549, 18.042], [10.82, 8.447, 19.687], [10.558, 9.544, 23.89], [8.806, 9.86, 22.077], [5.308, 9.858, 22.071], [7.054, 3.322, 19.907], [10.499, 11.21, 20.192], [5.304, 3.144, 23.463], [10.573, 3.227, 19.885], [5.16, 7.227, 19.776], [3.345, 8.445, 19.746], [7.06, 4.803, 18.249], [7.067, 11.276, 20.141], [1.8, 3.144, 23.462], [3.422, 4.905, 16.228], [1.8, 4.611, 22.07], [1.802, 8.395, 23.457], [3.562, 11.218, 20.217], [3.549, 5.913, 20.22], [10.53, 4.702, 18.228], [7.059, 1.853, 23.834], [5.303, 4.606, 22.068], [3.552, 7.102, 23.822], [10.556, 10.981, 22.363], [8.798, 7.137, 21.88], [3.551, 5.725, 22.358], [8.8, 4.61, 22.072], [1.794, 7.135, 21.877], [1.752, 3.444, 18.028], [5.199, 6.091, 18.195], [8.482, 9.006, 19.079], [10.386, 9.98, 18.435], [7.383, 9.377, 16.527], [3.553, 9.542, 23.888], [3.524, 3.219, 19.791], [5.311, 2.198, 19.681], [10.587, 5.916, 20.202], [7.054, 7.102, 23.836], [1.861, 6.136, 18.174], [7.053, 9.543, 23.893], [3.673, 9.966, 18.481], [7.058, 10.977, 22.366], [8.811, 1.886, 21.881], [1.779, 2.083, 19.696], [8.981, 7.274, 19.835], [7.052, 5.728, 22.362], [1.015, 2.523, 14.245], [10.55, 4.296, 23.89], [3.553, 1.852, 23.83], [8.804, 8.392, 23.464], [3.552, 4.293, 23.888], [5.603, 8.872, 18.776], [1.789, 11.026, 18.224], [1.805, 9.861, 22.066], [10.549, 7.103, 23.832], [3.556, 10.977, 22.363], [8.215, 2.862, 14.11], [10.127, 4.413, 14.014], [4.625, 10.214, 13.114], [8.871, 11.369, 17.994], [5.481, 4.917, 14.869], [5.211, 11.311, 18.111], [10.606, 8.762, 16.873], [2.534, 2.432, 15.919], [1.606, 7.17, 16.077], [7.176, 5.218, 16.38], [8.442, 0.66, 15.169], [8.813, 3.59, 18.1], [0.153, 7.223, 14.122], [8.61, 6.98, 12.372], [8.583, 7.227, 16.056], [5.278, 8.957, 15.467], [2.12, 2.269, 12.313]]}, "notes_on_the_results": {"known_limit": "Where our DFT code holds a lanthanide's 4f shell in the core, it uses pslibrary's PAW files with an added f projector. That projector was set by agreement with VASP, so a repeat in VASP isn't wholly independent. "}, "run_times": ["melt and quench of 2 cells with the learned potential PET-MAD, 64 runs (161 atoms): 1,930 to 5,712 s each on 4 vCPUs (AMD EPYC, Intel Xeon).", "r²SCAN relaxation in our DFT code, 128 runs (161 atoms): 146 to 1,354 s each on 16 vCPUs (AMD EPYC, Intel Xeon).", "HSE06 single point in our DFT code, 4 runs (161 atoms): 535 to 1,103 s each on 16 vCPUs (AMD EPYC, Intel Xeon)."]}